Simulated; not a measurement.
{"formula": "CaSc2Po4", "space_group": "P2/m", "property": "refractive index and optical absorption", "method": {"name": "r²SCAN+rVV10 by independent particles, moved to HSE06's gap, without excitons, local fields, phonons or spin–orbit coupling", "program": "dft", "known_error": "In our test on PbTe, whose gap spin–orbit coupling nearly closes, this method falsely made it a solar cell of 28% efficiency."}, "notes": ["The onsets share the error of HSE06's gap. We have no test against measurement on compounds of Po or At, and in our tests on 56 of Tl, Pb or Bi, HSE06 without spin–orbit coupling missed the measured gap by 0.5 eV on average, and was usually too wide.", "The remaining notes are on the crystal's structure and ground state.", "Nearly all the compounds of Po from which the hull is built are copies of like elements' compounds, so a missing competing phase is likelier than usual.", "Without spin–orbit coupling, the gap in r²SCAN+rVV10 of a compound of Pb, Bi or Po can be far wider than the real one, as it is in PbTe and Bi₂Te₃.", "With spin–orbit coupling a gap in r²SCAN+rVV10 is usually too narrow, so it needn't be nearer the real one than the gap without."], "caution": "Some of these results are doubtful; see the notes after them.", "values": {"refractive_index_at_long_wavelengths": 3.2, "electronic_permittivity": 10.2, "refractive_index_at_589_nm": 3.97, "refractive_index_at_589_nm_by_polarisation": {"at 41° from c": 3.65, "at 24° from a": 4.08, "along b": 4.2}, "birefringence_at_long_wavelengths": 0.363, "birefringence_at_589_nm": 0.544, "abbe_number": null, "onset_of_direct_absorption_at_1_per_μm_eV": 1.47, "onset_above_band_gap_eV": 0.82, "onset_of_direct_absorption_at_10_per_μm_eV": 1.8, "direct_absorption_at_589_nm_per_μm": 23, "efficiency_of_an_ideal_solar_cell_0.5_μm_thick_by_direct_absorption_percent": 11.8}, "structure": {"cell": {"a": 7.368, "b": 4.31, "c": 7.732, "beta": 107.66}, "sites": [["Ca", "1a", 0, 0, 0], ["Sc", "1f", 0, 0.5, 0.5], ["Sc", "1g", 0.5, 0, 0.5], ["Po", "2m", 0.2489, 0, 0.7334], ["Po", "2n", 0.2667, 0.5, 0.2625]], "relaxed_in": "r²SCAN+rVV10", "starting_structure": "a guess, made by putting other elements into a structure that a learned potential had relaxed, and scaling its cell"}, "ground_state": {"method": "r²SCAN+rVV10", "program": "dft", "energy_above_hull_meV_per_atom": 26, "magnetic_order": "none"}, "notes_on_the_results": {"notes": ["Spin–orbit coupling takes much of HSE06's gap, so this spectrum, which lacks it, may be far from the real one.", "Every transition is moved up by 0.36 eV, which makes the least direct gap 0.64 eV, as in HSE06. That is also its band gap.", "The transition across r²SCAN+rVV10's least direct gap, at Γ, is weak: its Kane energy 2|p|²/m is 0.05 eV, as a mean over polarisations. That is summed over the 2 transitions within about 0.03 eV of the lowest. The first transition at that point whose mean Kane energy is 1 eV or more lies 0.83 eV higher.", "Direct absorption that is under 1 per μm, but can still matter in a thick piece, begins at the least direct gap of 0.64 eV.", "Some polarisation reaches 1 per μm at 1.45 eV, and at 1.81 eV all of them do, a spread of 0.36 eV. The first polarisation lies along b and the last perpendicular to the ab plane, 90° apart.", "Up to 8 eV, the mean ε₂, smoothed by 0.1 eV, has peaks of 12 at 2.5 eV, 11 at 4.6 eV and 7.1 at 7.0 eV.", "Light of 589 nm lies above the direct gap, so the index there is the real part of a complex one, which we haven't tested and which can change fast with the wavelength. The mean index doesn't rise from 656 nm to 486, where it is 4.05 and 3.35, so it has no Abbe number.", "Sunlight (AM1.5G) offers 61.1 mA/cm² above the band gap of 0.64 eV, of which a film 500 nm thick on a mirror, with no reflection at its front, absorbs 35.9. With only the radiative loss of a perfect absorber with that gap, a film's efficiency would be 11.8%. That is as uncertain as the absorption near the edge.", "The shift exceeds the gap that it corrects, so the strength of the absorption near the edge is uncertain. If p, d or f levels of Po form a band edge, spin–orbit coupling mixes them, which can brighten a weak or forbidden transition, though not one that parity forbids, and can shrink the spread between polarisations.", "Spin–orbit coupling, which is left out, leaves little or no band gap, and may move the onsets too. A solar cell's efficiency could be far from this one.", "The remaining notes are on the crystal's structure and ground state.", "Spin–orbit coupling takes the ground state's density of states at the Fermi level from 0.00 to 0.09 per eV per atom."]}, "run_times": {"this_property": ["HSE06 single point with band energies, 2 runs (7 atoms, 72 k-points): 37 s (bands at 5 k-points) and 42 s (bands at 3 k-points) on 16 vCPUs (Intel Xeon).", "r²SCAN+rVV10 single point with independent-particle optics, 2 runs (7 atoms, 128 k-points): 54 s (1 k-point for the optics, 25 empty bands) and 36 min (56 empty bands, k·p interpolation between the k-points) on 4 vCPUs (Intel Xeon).", "Together these used 2.8 vCPU-hours."]}}